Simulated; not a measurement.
{"formula": "TlCe2CuS4", "space_group": "Cmcm", "property": "altermagnetism and spin splitting", "method": {"name": "r²SCAN", "program": "dft", "known_error": "Its classing of a given order agreed with a second analysis for all 137 antiferromagnets in our tests, so it is as sure as the calculated order and structure."}, "notes": ["These values belong to the calculated collinear order, which may well not be the real one, and another order would have others.", "In the calculated order, spins are opposed in all of the Ce–Ce pairs at 4.11 Å and in none at 4.15 Å. The real crystal's pattern can be another.", "The values leave out spin–orbit coupling.", "The remaining notes are on the crystal's structure and ground state.", "r²SCAN leaves the 4f electron of trivalent Ce at the Fermi level, which can make an insulator a metal. A partly filled 4f shell has several states in r²SCAN, and a calculation can end in one that is up to 0.1 eV per atom above the lowest.", "Beside the open 4f shell of trivalent Ce, Eu or Yb, the gap in r²SCAN usually opens at the 4f levels, and was 4 to 8 times too narrow in our tests on five oxides.", "r²SCAN can choose the wrong magnetic order, or give one to a crystal that really has none."], "caution": "Some of these results are doubtful; see the notes after them.", "values": {"is_altermagnet": false, "largest_spin_moment_within_a_sphere_μB": 1.0, "best_other_order_less_best_altermagnet_meV_per_magnetic_atom": -0.5}, "structure": {"cell": {"a": 4.108, "b": 14.073, "c": 14.039}, "sites": [["Tl", "4c", 0, 0.1039, 0.25], ["Ce", "8f", 0, 0.3657, 0.0607], ["Cu", "4c", 0, 0.8342, 0.25], ["S", "4a", 0, 0, 0], ["S", "4c", 0, 0.4245, 0.25], ["S", "8f", 0, 0.2612, 0.615]], "relaxed_in": "r²SCAN", "starting_structure": "a calculated one from the Alexandria database"}, "ground_state": {"method": "r²SCAN", "program": "dft", "energy_above_hull_meV_per_atom": 1, "magnetic_order": "antiferromagnetic", "kind_of_order_is_decided_in_this_method": false}, "notes_on_the_results": {"notes": ["It isn't an altermagnet, since a translation takes one spin's atoms to the other's, which makes the two spins' bands the same at every k-point. Of the orders that were searched, the best altermagnet lies within 1 meV per Ce of it, which is too close to rank. That compares the best order of each sort on the structure and k-points of the search's rougher runs, and so leaves out what each gains by relaxing.", "The remaining notes are on the crystal's structure and ground state.", "The magnetic order is undecided, since the lowest states are too close to rank with confidence.", "The gap depends on the order: in r²SCAN and on the same k-points, another state, with a net moment of 2.0 μB per formula unit, has a gap that is 0.13 eV narrower.", "The ground state's band edges weren't searched for again with spin–orbit coupling, so its gap with that may be too wide."]}}